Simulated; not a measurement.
{"formula": "TlCu2InS4", "space_group": "I-4", "property": "band gap", "method": {"name": "HSE06, without phonons or spin–orbit coupling, but for the values that name the coupling", "program": "dft", "known_error": "In our tests on 80 compounds of Cu or Ag, HSE06 missed the measured gap by 0.35 eV on average, and was usually too narrow."}, "notes": ["The change that spin–orbit coupling makes to the gap is from HSE06 made self-consistent with it.", "The remaining notes are on the crystal's structure and ground state.", "r²SCAN puts Cu's and Ag's filled d levels too high, so such a compound's gap is typically 0.6 to 1.1 eV too narrow, and can close."], "caution": "Some of these results are doubtful; see the notes after them.", "structure": {"cell": {"a": 5.569, "c": 11.217}, "sites": [["Tl", "2a", 0, 0, 0], ["Cu", "2b", 0, 0, 0.5], ["Cu", "2c", 0, 0.5, 0.25], ["In", "2d", 0, 0.5, 0.75], ["S", "8g", 0.2124, 0.2426, 0.3718]], "relaxed_in": "r²SCAN", "starting_structure": "a calculated one from the Open Quantum Materials Database"}, "values": {"band_gap_eV": 0.48, "gap_type": "direct", "valence_top_at": "Γ", "conduction_bottom_at": "Γ", "least_direct_gap_eV": 0.48, "band_gap_with_spin_orbit_eV": 0.48, "least_direct_gap_with_spin_orbit_eV": 0.48}, "ground_state": {"method": "r²SCAN", "program": "dft", "energy_above_hull_meV_per_atom": 19, "band_gap_eV": 0.0, "band_gap_with_spin_orbit_eV": 0.0, "magnetic_order": "none"}, "notes_on_the_results": {"notes": ["In so narrow a gap the coupling may have inverted the bands, which this calculation doesn't check."]}, "run_times": {"this_property": ["HSE06 single point with band energies, 2 runs (8 atoms, 5×5×5 k-mesh): 21 s (bands at 3 k-points) and 24 s (bands at 1 k-point) on 16 vCPUs.", "HSE06 single point (8 atoms, 5×5×5 k-mesh): 26 s on 16 vCPUs (Intel Xeon).", "HSE06+SOC single point (8 atoms, 5×5×5 k-mesh): 4.2 min on 16 vCPUs (Intel Xeon).", "HSE06+SOC single point with band energies (8 atoms, 5×5×5 k-mesh, bands at 3 k-points): 5.4 min on 16 vCPUs (Intel Xeon).", "Together these used 2.9 vCPU-hours."]}}